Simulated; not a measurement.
{"title": "The residual resistivity of WSi2 (C11b) with a long-range order of 0.76", "composition, at.%": {"W": 33.3, "Si": 66.7}, "the perfect crystal": "WSi2 (C11b), I4/mmm (139)", "series": ["The residual resistivity of WSi2 (C11b) as it loses its order", "The residual resistivity of silicides with a long-range order of about 0.75"], "method": "The Kubo–Greenwood formula, summed by our own script on the levels and velocities of plane-wave PAW DFT in VASP 6.6.1, in r²SCAN, PBEsol and LDA, all on structures that PBEsol relaxed at 400 eV on 2×2×2 k-points. Each method has one self-consistent run on each cell, on 8 other inequivalent k-points, at 400 eV, with a Gaussian smearing of 0.1 eV and the PBE PAW datasets Si and W. The runs have no spin, and no moments were tried. A periodic cell conducts perfectly by itself, so each one's conductivity, as a mean over directions, was summed with an added scattering rate η of 0.1 to 0.5 eV (a Lorentzian's half width), and fitted to 1/(ρ + aη) + cη. The result is the cells' mean ρ, and the extrapolation is our own. The atoms are at rest, so it leaves out phonons, as well as grain boundaries, surfaces, spin–orbit coupling and localisation beyond the cell.", "structures found by": "Three supercells of different shapes each had 63 W and 126 Si sites. In each, 10 random atoms of each element swapped places. The long-range order is 1 less the shares of each element's sites that hold the other, so that 0 is random. Each cell was shaken and relaxed on the learned potential PET-MAD, and PBEsol then relaxed its atoms and its cell. The disorder is frozen in, and wasn't annealed. We didn't calculate whether the crystal would hold so much, or would hold it in this form, so a real film may instead have other defects, clusters or a second phase.", "our tests": "We compared about 680 of our results with about 3 defects for each 100 sites, in PBEsol, with the dilute limit by another method and program, which they needn't match exactly. In hosts with ample carriers, about 530 defects with no spin gave a median of 0.99 times that limit, with four fifths between 0.78 and 1.22 times, and all between 0.3 and 2.5. Another 70 weak scatterers, whose limit is under 5 µΩ·cm, gave 0.8 to 2.3 times, and 34 that were run with spin 0.2 to 1.9. In semimetals and other hosts with few carriers, 46 gave 0.1 to 3.3 times. That leaves out the cases that we call unresolved and ten whose guests lay in another place, and no larger amount was compared. The functionals share these errors, so their spread is no bound on them.", "lab check": "This method narrowly passed its lab check on crystals. r²SCAN (or PBEsol, for three with moments) was off by a factor of 1.32 on average, where our limit for passing is 1.35, against the measured residual resistivities of 21 crystals with 2 to 26% of vacancies or solutes. It gave 0.6 to 1.3 times the measured value, but 3.5 times for one nitride whose perfect crystal is unstable. It put in the right order all ten pairs that differ only in amount, and whose measured values differ by over 20%. None had interstitials or exchanged atoms, and none was of NiAl, TiN, Ru, Mo, Rh or Ir.", "doubts": ["Spin–orbit coupling, which these values lack, raised the resistivity of a lone defect of their sort by 29% in our other runs.", "Some of these results are doubtful; see the notes after them."], "results": {"r²SCAN": {"the residual resistivity, in µΩ·cm": 325, "the same from each cell alone, µΩ·cm": [317, 350, 307], "the same from η of 0.2 to 0.6 eV, µΩ·cm": 323, "the same for the perfect crystal, which should give zero, µΩ·cm": 1.3, "states at the Fermi level, per eV and atom": 0.27, "the perfect crystal's states there": 0.069, "energy over the perfect crystal, eV per atom": 0.308}, "PBEsol": {"the residual resistivity, in µΩ·cm": 300, "the same from each cell alone, µΩ·cm": [292, 323, 285], "the same from η of 0.2 to 0.6 eV, µΩ·cm": 298, "the same for the perfect crystal, which should give zero, µΩ·cm": 1.2, "states at the Fermi level, per eV and atom": 0.3, "the perfect crystal's states there": 0.073, "energy over the perfect crystal, eV per atom": 0.286}, "LDA": {"the residual resistivity, in µΩ·cm": 297, "the same from each cell alone, µΩ·cm": [290, 320, 281], "the same from η of 0.2 to 0.6 eV, µΩ·cm": 295, "the same for the perfect crystal, which should give zero, µΩ·cm": 1.2, "states at the Fermi level, per eV and atom": 0.3, "the perfect crystal's states there": 0.074, "energy over the perfect crystal, eV per atom": 0.287}}, "the methods' range, as % of their mean": 9, "each element's rough share of the states at the Fermi level within the atoms' spheres, in r²SCAN, %": {"W": 78, "Si": 22}, "the relaxed cells, in PBEsol": {"density, g/cm³": 9.63, "the perfect crystal's density, g/cm³": 9.95, "swelling over the perfect crystal with as many sites, % by volume (unsure by 0.5 points or more)": 3.3, "the largest principal strain of any cell against the perfect crystal, at equal volumes, % (unsure by up to 2 points)": 2.2, "rms move of the atoms from their sites, Å": 0.26, "shortest and typical distance from an atom of the first element to the nearest of the second, Å": {"W–W": [2.54, 2.96], "W–Si": [2.38, 2.54], "Si–Si": [2.32, 2.53]}}, "the first cell": {"vectors, Å": [[-11.228, 4.912, 3.938], [6.399, 9.709, 7.968], [1.533, 8.1, -11.91]], "atoms, Å": [["Si", 1.64, 8.07, -9.24], ["Si", 1.63, 8.09, -6.62], ["Si", -1.67, 11.44, -9.2], ["Si", -1.61, 11.28, -6.7], ["Si", -1.64, 4.77, -1.32], ["Si", -1.56, 4.91, 1.39], ["Si", -0.05, 6.48, -5.3], ["Si", -0.11, 6.42, -2.67], ["Si", 1.55, 11.37, -9.21], ["Si", 1.54, 11.36, -6.64], ["Si", 1.54, 4.88, -1.29], ["Si", 1.66, 4.88, 1.35], ["Si", -6.47, 13.03, -5.31], ["Si", -6.75, 6.84, 0.22], ["Si", -6.4, 6.55, 2.71], ["Si", -4.85, 14.57, -6.62], ["Si", -4.82, 7.98, -1.25], ["Si", -4.76, 8.12, 1.38], ["Si", -3.25, 9.67, -5.35], ["Si", -3.16, 6.53, 2.68], ["Si", -3.22, 6.63, 5.27], ["Si", -1.69, 8.1, -1.38], ["Si", -1.47, 8.15, 1.38], ["Si", -0.23, 9.42, -8.05], ["Si", 0.03, 9.61, -5.4], ["Si", 0.05, 9.58, -2.8], ["Si", -0.21, 12.96, -5.26], ["Si", -0.33, 13.0, -2.78], ["Si", 0.07, 6.5, 2.66], ["Si", 1.42, 14.48, -6.51], ["Si", 1.92, 7.93, -3.93], ["Si", 1.63, 8.07, -1.38], ["Si", 1.52, 8.17, 1.08], ["Si", 3.23, 9.81, -5.29], ["Si", 3.16, 9.88, -2.66], ["Si", 3.11, 12.97, -5.28], ["Si", 3.05, 13.03, -2.61], ["Si", 3.27, 6.45, 5.28], ["Si", -7.92, 11.28, -1.41], ["Si", -7.97, 11.26, 1.34], ["Si", -8.01, 8.18, 6.59], ["Si", -6.45, 16.25, -2.64], ["Si", -6.43, 9.74, 2.66], ["Si", -6.53, 9.89, 5.3], ["Si", -4.87, 11.39, -1.21], ["Si", -4.88, 11.31, 1.3], ["Si", -4.97, 8.15, 6.49], ["Si", -3.43, 16.27, -2.61], ["Si", -3.2, 9.72, 2.68], ["Si", -3.24, 9.76, 5.25], ["Si", -1.6, 10.97, -1.49], ["Si", -1.43, 11.0, 1.45], ["Si", -1.51, 8.14, 6.62], ["Si", 0.0, 16.24, -2.64], ["Si", -0.15, 9.93, 5.32], ["Si", 1.41, 11.56, -1.35], ["Si", 1.65, 11.26, 1.09], ["Si", 1.2, 8.1, 4.38], ["Si", 3.13, 16.22, -5.17], ["Si", 2.98, 16.06, -2.59], ["Si", 3.17, 9.62, 2.54], ["Si", 3.46, 9.64, 5.46], ["Si", 4.76, 11.37, -1.34], ["Si", 4.74, 11.31, 1.28], ["Si", 6.4, 16.16, -5.23], ["Si", 6.35, 16.19, -2.63], ["Si", -6.43, 13.0, 2.6], ["Si", -6.47, 12.97, 5.22], ["Si", -4.69, 14.55, -1.25], ["Si", -4.91, 14.68, 1.25], ["Si", -4.91, 17.93, -1.34], ["Si", -4.92, 17.94, 1.3], ["Si", -4.86, 11.44, 6.6], ["Si", -4.79, 11.41, 9.22], ["Si", -2.93, 12.47, 0.13], ["Si", -3.26, 13.01, 2.66], ["Si", -3.24, 13.04, 5.28], ["Si", -1.73, 14.71, -1.39], ["Si", -1.96, 14.71, 1.33], ["Si", -1.86, 17.64, -4.11], ["Si", -1.65, 17.84, -1.39], ["Si", -1.76, 17.94, 1.3], ["Si", -1.65, 11.45, 6.66], ["Si", -1.64, 11.39, 9.21], ["Si", -0.48, 13.08, 0.49], ["Si", 0.14, 12.66, 2.79], ["Si", 0.04, 13.07, 5.28], ["Si", 1.66, 14.53, 1.27], ["Si", 1.6, 17.86, -1.39], ["Si", 1.6, 17.85, 1.29], ["Si", 2.15, 11.12, 4.24], ["Si", 1.78, 11.36, 6.75], ["Si", 3.15, 19.47, -2.59], ["Si", 3.2, 13.02, 2.67], ["Si", 4.71, 14.58, -1.33], ["Si", 4.77, 14.57, 1.34], ["Si", 4.64, 17.7, -1.37], ["Si", -1.73, 8.0, -6.65], ["Si", -1.6, 1.63, 1.25], ["Si", 6.36, 12.94, 2.64], ["Si", 0.09, 3.15, -2.79], ["Si", -4.88, 14.61, 6.53], ["Si", -4.93, 14.66, 9.3], ["Si", -3.34, 16.32, 2.66], ["Si", -3.29, 16.22, 5.23], ["Si", -3.22, 13.02, 10.59], ["Si", -8.06, 11.39, -6.68], ["Si", -1.44, 14.56, 6.56], ["Si", -7.94, 4.76, 1.37], ["Si", -0.04, 16.47, 0.05], ["Si", -0.18, 16.21, 2.54], ["Si", -0.13, 16.28, 5.06], ["Si", -4.85, 11.33, -9.26], ["Si", -4.79, 11.42, -6.68], ["Si", -4.82, 4.95, 1.33], ["Si", -3.26, 6.45, -5.37], ["Si", -3.26, 6.35, -2.68], ["Si", -3.29, 19.51, 2.64], ["Si", -9.67, 9.8, -2.71], ["Si", -3.08, 15.81, 7.92], ["Si", -9.61, 6.51, 2.67], ["Si", -9.6, 6.55, 5.28], ["Si", -8.19, 8.18, -1.38], ["Si", -8.2, 8.28, 1.38], ["Si", -6.45, 9.75, -5.39], ["Si", -6.34, 9.73, -2.69], ["W", -9.67, 13.03, -7.94], ["W", -3.23, 3.36, 0.21], ["W", -1.61, 4.86, -4.02], ["W", -0.04, 6.51, -7.97], ["W", 0.04, 3.27, 0.07], ["W", 1.56, 4.89, -3.99], ["W", -6.47, 12.97, -7.96], ["W", -6.19, 12.98, -2.62], ["W", -4.87, 8.08, -4.16], ["W", -3.24, 9.69, -7.97], ["W", -3.52, 9.8, -2.62], ["W", -4.81, 4.94, 3.95], ["W", -2.96, 12.97, -5.23], ["W", -3.11, 12.79, -2.38], ["W", -3.1, 6.5, 0.12], ["W", -1.68, 8.01, -4.03], ["W", -1.57, 4.92, 3.99], ["W", -0.03, 6.47, -0.08], ["W", -8.05, 14.66, -3.99], ["W", 3.18, 12.92, -7.88], ["W", -8.06, 11.38, 3.9], ["W", 2.7, 6.97, 2.81], ["W", -8.01, 11.36, -4.01], ["W", -8.03, 8.16, 3.94], ["W", -6.44, 9.65, 0.01], ["W", -4.85, 11.38, -4.17], ["W", -4.83, 8.19, 3.97], ["W", -3.19, 9.63, 0.09], ["W", -1.59, 11.05, -4.07], ["W", -1.57, 8.12, 4.01], ["W", 0.04, 9.68, -0.15], ["W", 0.57, 9.98, 2.89], ["W", 1.5, 11.35, -4.01], ["W", 3.24, 9.69, -0.14], ["W", 4.74, 11.44, -3.95], ["W", -6.37, 13.02, 7.94], ["W", -6.59, 13.02, 0.04], ["W", -4.86, 14.69, -4.01], ["W", -6.4, 9.81, 7.9], ["W", -4.82, 11.4, 3.94], ["W", -1.78, 14.99, -4.02], ["W", -1.71, 11.42, 4.02], ["W", 1.48, 14.55, -4.0], ["W", 0.86, 14.41, -1.03], ["W", 0.04, 9.8, 7.9], ["W", 3.23, 12.93, 0.03], ["W", 2.8, 13.18, 5.33], ["W", 4.73, 14.62, -3.99], ["W", 4.77, 17.78, -3.9], ["W", 4.77, 11.26, 3.88], ["W", 4.58, 11.69, 6.55], ["W", 6.35, 13.02, -0.01], ["W", -4.88, 14.61, 3.9], ["W", -3.34, 16.37, -0.01], ["W", -3.25, 13.08, 7.93], ["W", -1.75, 14.65, 3.93], ["W", 0.03, 12.93, 8.01], ["W", 1.38, 14.69, 3.74], ["W", -5.24, 5.44, -1.18], ["W", 3.14, 16.19, -0.02], ["W", -3.26, 19.49, -0.02], ["W", -1.67, 17.89, 3.93], ["W", -0.06, 19.42, -0.04]]}, "notes_on_the_results": {"doubts": ["Above about 300 µΩ·cm, localisation and the functionals' too small gaps matter, so the true value may be far higher.", "The perfect crystal has few or slow carriers, which so few k-points sample poorly, so with few or weak defects the value may be off severalfold."]}, "run_times": ["relaxations with the learned potential PET-MAD, and not DFT, 4 runs (189 atoms): 39 to 104 s each on 4 vCPUs (AMD EPYC).", "PBEsol relaxation, in VASP, 7 runs (189 atoms): 219 to 2,517 s each on 32 vCPUs (AMD EPYC, Intel Xeon).", "r²SCAN single point with optical matrix elements, in VASP, 6 runs (189 atoms): 702 to 2,049 s each on 32 vCPUs (AMD EPYC, Intel Xeon).", "PBEsol single point with optical matrix elements, in VASP, 6 runs (189 atoms): 388 to 1,285 s each on 32 vCPUs (AMD EPYC, Intel Xeon).", "LDA single point with optical matrix elements, in VASP, 6 runs (189 atoms): 657 to 872 s each on 32 vCPUs (AMD EPYC, Intel Xeon)."]}